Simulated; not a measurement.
{"formula": "WSiO5", "space_group": "C2/c", "property": "effective masses", "method": {"name": "r²SCAN without spin–orbit coupling or phonons, as the bare bands' conductivity masses, averaged over each edge's carriers at 300 K", "program": "The DFT code and BoltzTraP2 26.3.1"}, "notes": ["A carrier's mass is the harmonic mean over directions.", "The distance to the next band is the least at one k-point, among the states within 0.1 eV of the edge.", "Spin–orbit coupling on its heavy atoms can change the masses markedly.", "Coordinates of k are in the reciprocal axes of the conventional cell.", "The remaining notes are on the crystal's structure and ground state.", "The gap in r²SCAN is typically 20 to 30% too narrow, by our tests."], "caution": "Some of these results are doubtful; see the notes after them.", "values": {"electron_mass_mₑ": 1.2, "electron_masses_by_direction_mₑ": {"at 3° from c": 0.62, "at 3° from the normal to the bc plane": 1.4, "along b": 9.8}, "electron_density_of_states_mass_mₑ": 2.6, "effective_density_of_conduction_states_at_300_K_per_cm3": 1.1e+20, "conduction_bottom_at": "zone-boundary point k = (0.5, 0.5, 0)", "distance_to_the_next_conduction_band_eV": 0.24, "hole_mass_mₑ": 3.0, "hole_masses_by_direction_mₑ": {"at 4° from the normal to the bc plane": 2.1, "at 4° from c": 3.5, "along b": 4.1}, "hole_density_of_states_mass_mₑ": 5.9, "effective_density_of_valence_states_at_300_K_per_cm3": 3.6e+20, "valence_top_at": "zone-boundary point k = (0.5, 0.5, 0)", "distance_to_the_next_valence_band_eV": 0.18}, "structure": {"cell": {"a": 7.431, "b": 7.416, "c": 7.341, "beta": 119.51}, "sites": [["W", "4a", 0, 0, 0], ["Si", "4e", 0, 0.3775, 0.25], ["O", "4e", 0, 0.9345, 0.25], ["O", "8f", -0.001, 0.2457, 0.072], ["O", "8f", 0.2054, 0.5005, 0.3517]], "relaxed_in": "r²SCAN", "starting_structure": "a calculated one from the Alexandria database"}, "ground_state": {"method": "r²SCAN", "program": "dft", "energy_above_hull_meV_per_atom": 62, "magnetic_order": "none"}, "notes_on_the_results": {"on_the_method": {"known_error": "We have no test on bands as narrow as its holes', whose masses depend strongly on the functional, and whose real carriers often hop as small polarons, while in our tests the electrons' masses of 12 semiconductors were 8% off HSE06's."}}, "run_times": {"this_property": ["r²SCAN single point with band energies, 5 runs (14 atoms, 54 k-points): from 6 s (bands at 89 k-points) to 17 s (bands at 290 k-points) on 16 vCPUs, summing to 51 s.", "BoltzTraP2, band interpolation and Boltzmann transport (14 atoms, 7 bands, 619 irreducible k-points): 9 s on 4 vCPUs (AMD EPYC).", "Together these used 14 vCPU-minutes."]}}